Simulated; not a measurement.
{"formula": "ZrV2Ru3", "space_group": "P4/mmm", "property": "magnetic ground state among collinear orders", "method": {"name": "r²SCAN", "program": "dft", "known_error": "On metals of V to Ni other than oxides and halides in our tests, it told rightly whether a magnet has a net moment or is an antiferromagnet in 82 of 96, made strong magnets' net moments 14% too large on average, and gave moments to 13 of 22 that have no magnetic order. Its competing phases and elements may have used any of our builds. Put on one zero, their energies agreed within 0.13 meV per atom in nine of ten, but about one magnetic run in fifty ended in another state."}, "structure": {"cell": {"a": 2.979, "c": 9.978}, "sites": [["Zr", "1a", 0, 0, 0], ["V", "2g", 0, 0, 0.3434], ["Ru", "1d", 0.5, 0.5, 0.5], ["Ru", "2h", 0.5, 0.5, 0.2085]], "relaxed_in": "r²SCAN", "starting_structure": "a calculated one from the Alexandria database"}, "values": {"magnetic_order": "none", "kind_of_order_is_decided_in_this_method": true, "net_moment_μB_per_formula_unit": 0.0}, "ground_state": {"method": "r²SCAN", "program": "dft", "energy_above_hull_meV_per_atom": 64}, "notes_on_the_results": {"notes": ["No lower state came from starting with parallel or opposed spins."]}}